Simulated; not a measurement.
{"formula": "Y3Al5O12", "space_group": "Ia-3d", "property": "point defect", "of": {"defect": "Hf on Al's site", "site": ["Al", "16a", 0, 0, 0]}, "method": {"name": "HSE06 supercell at one k-point, with the atoms relaxed from where r²SCAN left them after a search in PBEsol, and corrected for its size, with r²SCAN's changes of energy in a larger supercell of 160 atoms", "program": "VASP 6.6.1, with our DFT code for the band gap and the permittivities, and pydefect 0.10.1 for the correction", "known_error": "Twenty donors' levels were 0.13 eV from measured ones on average, but the eight deeper than 0.1 eV were 0.3 off and the worst 1.2; those tests had no larger supercell and no relaxation in the hybrid. This method failed a later check on impurities of many sorts, though it would have passed without the cases in Ge. It missed 11 of 52 measured levels, and we allowed at most a fifth. With each missed one put at a band edge, it was off by 17% of the gap on average, and a guess of mid-gap by 24%. That leaves out 54 more, which it hadn't settled or hadn't been run for. Of the 33 in hosts other than Ge it missed 2, and was off by 9%, against that guess's 24%."}, "notes": ["Each charge's spin was chosen at a k-point that splits degenerate levels, and in PBEsol unless another came close there, so a higher one may be the true one. Only the nearest neighbours are listed, so longer bonds may be left out. An element's sites are numbered in the order in which the structure lists them.", "Spin–orbit coupling is left out, though it is strong in the 5d shell of Hf, so any level or spin that involves that shell is less sure.", "The remaining notes are on the crystal's structure and ground state.", "The gap in r²SCAN is typically 20 to 30% too narrow, by our tests."], "caution": "Some of these results are doubtful; see the notes after them.", "values": {"host_band_gap_eV": 6.31, "stable_charges": null, "transition_levels": [{"charges": "+1/-1", "above_valence_band_eV": null, "below_conduction_band_eV": null}]}, "structure": {"cell": {"a": 12.01}, "sites": [["Y", "24c", 0.125, 0, 0.25], ["Al", "16a", 0, 0, 0], ["Al", "24d", 0.375, 0, 0.25], ["O", "96h", 0.0307, 0.0504, 0.6489]], "relaxed_in": "r²SCAN", "starting_structure": "a measured one from the Crystallography Open Database"}, "ground_state": {"method": "r²SCAN", "program": "our DFT code", "energy_above_hull_meV_per_atom": 0, "magnetic_order": "none"}, "notes_on_the_results": {"notes": ["Charges from +1 to −1 were calculated, in a supercell of 80 atoms whose images lie 10.4 Å apart. There, at one mean-value k-point, away from Γ, VASP relaxed 21 defect structures with PBEsol, and then, with r²SCAN, the best at each charge that the defect held. A relaxation stops, often at its first step in the second functional, once it is predicted to gain under 4 meV more in the first or 8 meV in the second, and that gain is counted. One that runs out of steps may have up to 50 meV left. The size correction (after Kumagai and Oba) uses a static permittivity of 11.1. Each of two sites of Al had its own search through the charges. The numbers here are for the site Al1, on which the defect costs least in PBEsol at a charge of +1.", "VASP then relaxed the perfect cell and two of the defect's structures in HSE06, on the same lattice. The perfect cell's atoms moved by up to 0.01 Å, which gained 0.02 eV, and the defect's structures were given the same moves beforehand. The valence-band top is the perfect cell's highest level, moved by r²SCAN's step from its k-point to the true top. The gap of 6.31 eV is HSE06's by our DFT code on r²SCAN's structure, plus the 0.05 eV by which relaxing widened it at the cell's k-point.", "The study in r²SCAN has these doubts. At a charge of −1, but for the move of the conduction-band bottom to HSE06's, electrons are bound hardly more deeply than in the perfect crystal, if at all, and may lie on the host. So that charge isn't counted. Whether a charge more negative than 0 is stable isn't known, since that turns on an energy that this method can't give. The hybrid started only from its structures, so a level beside a charge of −1 isn't settled here either.", "With r²SCAN, VASP also relaxed the states that are stable or nearly so in a larger supercell, of 160 atoms whose images lie 12.0 Å apart, and corrected them likewise. That changed their energies by −0.01 eV at +1 and −0.08 eV at −1. HSE06 wasn't run in that cell, and its energies at those charges are given the same changes.", "As the Fermi level rises through the gap, the defect's charge seems to go from +1 to −1. (+1/−1) isn't settled: at a charge of 0, the search for a trapped electron found only one that has at most a quarter of its orbital on any one atom, and whose depth this method can't give. Such a carrier can still be a small polaron that one atom shares with its neighbours. By r²SCAN or r²SCAN+rVV10, with the self-interaction taken out, most that we examined had over two thirds of their orbital on seven atoms. Whatever that state's energy, the charges +1 and −1 cross 6.07 eV above the valence-band top and 0.24 eV below the conduction-band bottom, so the donor level is at least that deep. The charge of −1 may not be stable at all, since the state at a charge of 0 may lie lower.", "Counting from the valence-band top, the study from r²SCAN's energies, in HSE06's gap of 6.26 eV on r²SCAN's structure, has (+1/−1) unsettled at 6.03 eV. Not all of that study's levels are settled.", "At a charge of +1, it has 6 O at 2.04 Å, where Al had 6 O at 1.93 Å. At a charge of −1, it has 6 O at 2.02 to 2.14 Å, where Al had 6 O at 1.93 Å.", "The defect's own relaxation in HSE06 gained 0.00 eV at +1 and 0.02 eV at −1.", "Where Hf has a partly filled d or f shell, its levels are less sure, since its starting structures and spins come from semilocal functionals, and a hybrid too can misplace such a shell. At a charge of −1 the extra electrons spread widely from each of the search's usual starting structures that settled in PBEsol, whose conduction band lies too low. So three distorted starting structures were relaxed again at a k-point where that band lies 0.50 eV higher. The lowest structure that kept those electrons localised was relaxed in r²SCAN at the usual k-point, and kept them there too.", "The levels on the other site are only for information, and are from r²SCAN's energies in the first supercell, counted from HSE06's valence-band top. On Al2 it costs 1.54 eV more in mid-gap, and has (+1/0) at 5.50 eV.", "HSE06 often makes so wide a gap too narrow, by a few tenths of an eV or, in the widest, by over 2 eV, so levels may lie further from one edge or both than is given, and one just inside the true gap may be missed.", "No functional gave this defect settled charges or levels, so there are none to compare."]}, "run_times": {"this_property": ["Our DFT code, r²SCAN single point (80 atoms, 3×3×3 k-mesh): 9 s on 16 vCPUs (AMD EPYC).", "Our DFT code, HSE06 single point with band energies (80 atoms, 2×2×2 k-mesh, bands at 1 k-point): 2.5 min on 32 vCPUs (AMD EPYC).", "Our DFT code, r²SCAN single point with band energies (80 atoms, 3×3×3 k-mesh, bands at 4 k-points): 14 s on 16 vCPUs (AMD EPYC).", "Our DFT code, r²SCAN DFPT Γ-point phonons, permittivity and Born charges with their ground state (80 atoms, 3×3×3 k-mesh, further k-points of its own for the field's response): 4.8 min on 16 vCPUs (AMD EPYC).", "pydefect, finite-size charge corrections, 35 runs: 2 to 4 s each on 4 vCPUs, summing to 83 s.", "Its runs, timed or not, include those on the perfect crystal, and the semilocal search for the defect's structures."]}}